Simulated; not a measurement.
{"formula": "ErFe3(BO3)4", "space_group": "R32", "property": "relaxed structure and formation energy", "method": {"name": "r²SCAN+U (U = 2.5 eV on Fe)", "program": "our DFT code", "known_error": "On oxides and halides with a U in our tests, it missed measured formation enthalpies by 0.03 eV per atom and volumes by 1% on average. Its competing phases and elements may have used any of our builds. Put on one zero, their energies agreed within 0.13 meV per atom in nine of ten, but about one magnetic run in fifty ended in another state."}, "notes": ["A learned potential took the relaxation's first steps, and DFT finished it. No distortion of lower symmetry was looked for, except any that an order of spins or orbitals brings, so the crystal may be unstable against one.", "The hull is built from a list of measured and predicted phases of these elements, in the same method. Most of those were relaxed by a learned potential and then loosely by DFT, which in a few left the potential's cell as it was.", "The energies of the metals with a U, and of O₂, F₂ and Cl₂, each have a shift that is fitted to measured formation enthalpies.", "A label such as B1 counts that element's sites, in the structure's order.", "Our list of phases has no other structure of this formula, so none was compared.", "Er is calculated as trivalent, with its 4f electrons held in the core, so their moment and levels are left out. Its PAW file is pslibrary's, regenerated with an added f projector that was set by agreement with VASP.", "Holding 4f in the core leaves false steps in formation energy from one lanthanide to the next. In our tests against measurement, and relative to La₂O₃, the sesquioxides in plain r²SCAN are bound too weakly by 0.4 eV for each Pr, 0.25 for Nd and 0.1 for Sm, and too strongly by up to 0.1 for Tb to Er and 0.2 for Tm. Gd's and Lu's, with 4f in the valence, are 0.15 and 0.2 too weak on that scale. The steps are smaller in alloys. The energy above the hull mostly cancels these steps. A frozen 4f shell overstates the lanthanides' contraction. In our r²SCAN tests against measured cells, insulators' volumes were typically 2% too large with Pr or Nd and 1 to 2% too small with Dy to Tm, against 0.5% too large with Y, La or Lu.", "Its gap is called direct or indirect in the zone of the magnetic cell, which is twice as large as the crystal's primitive cell and folds its bands.", "In our tests on oxides, the gap in r²SCAN with a U missed measured ones by 0.5 eV on average, and was about as often too wide as too narrow.", "r²SCAN+U can choose the wrong magnetic order, or give one to a crystal that really has none."], "structure": {"cell": {"a": 9.535, "c": 7.555}, "sites": [["Er", "3a", 0, 0, 0], ["Fe", "9d", 0.4525, 0, 0], ["B", "3b", 0, 0, 0.5], ["B", "9e", 0.5492, 0, 0.5], ["O", "9e", 0.1439, 0, 0.5], ["O", "9e", 0.4058, 0, 0.5], ["O", "18f", 0.0223, 0.8144, 0.1794]], "relaxed_in": "r²SCAN+U (U = 2.5 eV on Fe)", "before_relaxation": {"source": "a measured one from the Crystallography Open Database", "space_group": "R32", "cell": {"a": 9.566, "c": 7.591}, "sites": [["Er", "3a", 0, 0, 0], ["Fe", "9d", 0.4501, 0, 0], ["B", "3b", 0, 0, 0.5], ["B", "9e", 0.5518, 0, 0.5], ["O", "9e", 0.1442, 0, 0.5], ["O", "9e", 0.4096, 0, 0.5], ["O", "18f", 0.0258, 0.8123, 0.1831]]}}, "values": {"formation_energy_eV_per_atom": -2.501, "energy_above_hull_meV_per_atom": 23, "band_gap_eV": 2.71, "gap_is_direct": true, "least_direct_gap_eV": 2.71, "density_g_per_cm3": 4.77, "volume_Å3_per_atom": 9.91, "magnetic_order_without_4f_moments": "antiferromagnetic", "kind_of_order_is_decided_in_this_method": true, "net_moment_without_4f_moments_μB_per_formula_unit": 0.0, "dimensions_of_bonding": 3, "is_polar": false, "nearest_neighbours_Å": {"B–O": 1.37, "Fe–O": 1.99, "Er–O": 2.32}, "neighbours": {"Er": "6 O at 2.32 Å [distorted ErO₆ trigonal prism]", "Fe": "6 O (2 at 1.99, 2 at 2.02 and 2 at 2.03 Å) [FeO₆ octahedron, angles 76 to 103°]", "B1 and B2": "3 O at 1.37 to 1.38 Å", "O1 and O2": "1 B at 1.37 Å and 2 Fe at 2.02 to 2.03 Å", "O3": "1 B at 1.38 Å, 1 Fe at 1.99 Å (B–O–Fe 129°) and 1 Er at 2.32 Å"}, "shortest_distances_of_other_pairs_Å": {"Fe–Fe": 3.2, "Er–Fe": 3.76}, "lowest_mixture_of_other_formulas": [{"formula": "ErB3O6", "space_group": "Pnma", "share_of_atoms": 0.5, "formation_energy_eV_per_atom": -3.099, "structure_is_from": "the Materials Project"}, {"formula": "Fe2O3", "space_group": "R-3c", "share_of_atoms": 0.25, "formation_energy_eV_per_atom": -1.703, "structure_is_from": "the Materials Project"}, {"formula": "FeBO3", "space_group": "R-3c", "share_of_atoms": 0.25, "formation_energy_eV_per_atom": -2.195, "structure_is_from": "the Materials Project"}], "energy_above_that_mixture_meV_per_atom": 23}, "measured": ["Measured at an unlisted temperature: a = 9.566 Å and c = 7.591 Å (Malakhovskii et al., Physics of the Solid State, 2014; COD 1529270). The relaxed volume is 1.1% smaller. In the measured cell, the relaxed fractional coordinates put every atom within 0.06 Å of its measured place.", "Measured: volume 10.03 Å³/atom (296 K, diffraction)."], "notes_on_the_results": {"notes": ["Through its 6 O, Er shares corners with 6 Fe and 6 B. Through its 6 O, Fe shares edges with 2 Fe, and corners with 2 Er and 6 B. Through its 3 O, B1 shares corners with 6 Fe. Through its 3 O, B2 shares corners with 2 Er and 4 Fe.", "The formation energy is relative to hcp Er (taken without spin, though weak 5d moments would lower that metal by about 20 meV per atom in r²SCAN with 4f frozen), Fe's fitted energy, α-rhombohedral B and O₂'s fitted energy.", "The relaxed crystal is itself among the listed phases, one from the Materials Project, and the Materials Project or the COD lists a sample in its space group.", "Occupations of the d shells' natural orbitals, out of 1 for each spin, with U = 2.5 eV on Fe: Fe, majority 1.00 × 3, 0.99 × 2 and minority 0.25, 0.24, 0.08 × 2, 0.06."]}, "run_times": {"relaxation_and_ground_state": ["Our DFT code, r²SCAN+U single point, 9 runs: from 11 s (20 atoms, 54 k-points, light settings) to 2.3 min (40 atoms, 108 k-points, spin-polarised) on 4 vCPUs, summing to 5.1 min.", "Our DFT code, r²SCAN+U single point, 5 runs (40 atoms, spin-polarised, light settings): from 15 s (3×3×3 k-mesh) to 26 s (32 k-points) on 16 vCPUs (AMD EPYC), summing to 98 s.", "Our DFT code, r²SCAN+U relaxation, 2 runs (spin-polarised): 34 s (40 atoms, 3×3×3 k-mesh, 5 steps) and 42 s (20 atoms, 54 k-points, 6 steps) on 4 vCPUs (Intel Xeon).", "Our DFT code, r²SCAN+U single point with band energies, 2 runs (40 atoms, 108 k-points, spin-polarised): 82 s (bands at 28 k-points) and 4.9 min (bands at 43 k-points) on 4 vCPUs.", "Together these used 77 vCPU-minutes."]}}